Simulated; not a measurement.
{"formula": "CaCo2Ga3", "space_group": "P6/mmm", "property": "relaxed structure and formation energy", "method": {"name": "r²SCAN", "program": "dft", "known_error": "On magnetic metals in our tests, it missed measured formation enthalpies by 0.08 eV per atom and volumes by 2% on average. Its competing phases and elements may have used any of our builds. Put on one zero, their energies agreed within 0.13 meV per atom in nine of ten, but about one magnetic run in fifty ended in another state."}, "notes": ["A learned potential took the relaxation's first steps, and DFT finished it. No distortion of lower symmetry was looked for, except any that an order of spins or orbitals brings, so the crystal may be unstable against one.", "The hull is built from a list of measured and predicted phases of these elements, in the same method. Most of those were relaxed by a learned potential and then loosely by DFT, which in a few left the potential's cell as it was.", "In our tests the cohesive energies of 22 transition metals missed by 0.4 eV per atom on average, and a compound carries its elements' errors in proportion.", "The states at the Fermi level are averaged over about 0.1 eV.", "The formation energy is relative to fcc Ca, ferromagnetic fcc Co (lower in r²SCAN than its usual form) and α-Ga.", "r²SCAN puts the magnetic metals Cr, Fe and Co too low in energy beside many of their compounds, so one that has been made can seem unstable, most of all where that element is among its competing phases. In our tests, the formation energies of CoSb, Co₂P, Zr₂Co, HfCo₂, FeGe, FeSi and Cr₃Si lay about 0.1 to 0.2 eV per atom above measured ones, but those of Pt's alloys with Cr or Fe (CrPt₃, FePt, FePt₃ and Fe₃Pt) lay about as far below.", "r²SCAN can give a metal moments that are too large, or that the real one lacks, and can choose the wrong order."], "structure": {"cell": {"a": 5.341, "c": 3.871}, "sites": [["Ca", "1a", 0, 0, 0], ["Co", "2c", "1/3", "2/3", 0], ["Ga", "3g", 0.5, 0, 0.5]], "relaxed_in": "r²SCAN", "before_relaxation": {"source": "a calculated one from the Alexandria database", "space_group": "P6/mmm", "cell": {"a": 5.406, "c": 3.831}, "sites": [["Ca", "1a", 0, 0, 0], ["Co", "2c", "1/3", "2/3", 0], ["Ga", "3g", 0.5, 0, 0.5]]}}, "values": {"formation_energy_eV_per_atom": -0.256, "energy_above_hull_meV_per_atom": 107, "cohesive_energy_eV_per_atom": 3.6, "band_gap_eV": 0.0, "states_at_fermi_level_per_eV_per_atom": 0.6, "unenhanced_sommerfeld_coefficient_mJ_per_K2_per_mol_of_atoms": 1.41, "density_g_per_cm3": 6.37, "volume_Å3_per_atom": 15.94, "magnetic_order": "antiferromagnetic", "kind_of_order_is_decided_in_this_method": true, "net_moment_μB_per_formula_unit": 0.0, "dimensions_of_bonding": 3, "is_polar": false, "nearest_neighbours_Å": {"Co–Ga": 2.47, "Ca–Co": 3.08}, "neighbours": {"Ca": "6 Co at 3.08 Å, 12 Ga at 3.30 Å and 2 Ca at 3.87 Å", "Co": "6 Ga at 2.47 Å, 3 Ca at 3.08 Å and 3 Co at 3.08 Å", "Ga": "4 Co at 2.47 Å, 4 Ga at 2.67 Å and 4 Ca at 3.30 Å [icosahedron]"}, "lowest_mixture_of_other_formulas": [{"formula": "CaGa2", "space_group": "P6_3/mmc", "share_of_atoms": 0.5, "formation_energy_eV_per_atom": -0.601, "structure_is_from": "the Materials Project"}, {"formula": "CoGa", "space_group": "Pm-3m", "share_of_atoms": 0.333, "formation_energy_eV_per_atom": -0.189, "structure_is_from": "the Materials Project"}, {"formula": "Co", "share_of_atoms": 0.167}], "energy_above_that_mixture_meV_per_atom": 107}, "notes_on_the_results": {"notes": ["Another structure of this formula, one from the Materials Project in space group Cmcm, lies 82 meV per atom below the crystal. That structure has a formation energy of −0.339 eV per atom and 16.4 Å³ per atom, and is listed with 12 atoms in its primitive cell. On its own mesh of k-points, that structure's gap is zero in r²SCAN. The Materials Project or the COD lists a sample in that space group."]}, "run_times": {"relaxation_and_ground_state": ["The learned potential PET-OMat, first guess at the structure, which DFT may not use (6 atoms): 7 s on 4 vCPUs (AMD EPYC).", "r²SCAN single point, 7 runs (spin-polarised): from 9 s (6 atoms, 441 k-points, light settings) to 2.2 min (6 atoms, 1,300 k-points) on 4 vCPUs, summing to 4.3 min.", "r²SCAN relaxation (6 atoms, 490 k-points, spin-polarised, 6 steps): 17 s on 16 vCPUs (AMD EPYC).", "r²SCAN single point, 5 runs (light settings): from 4 s (6 atoms, 441 k-points) to 71 s (12 atoms, 216 k-points, spin-polarised) on 4 vCPUs, summing to 2.1 min.", "r²SCAN single point, 3 runs (12 atoms, spin-polarised): from 5 s to 15 s (both of those: 240 k-points, light settings) on 16 vCPUs, summing to 27 s.", "r²SCAN relaxation, 3 runs (spin-polarised): from 9 s (6 atoms, 490 k-points, 6 steps) to 12 s (6 atoms, 490 k-points, 5 steps) on 16 vCPUs, summing to 33 s.", "r²SCAN single point with band energies (12 atoms, 567 k-points, bands at 109 k-points, spin-polarised): 15 s on 16 vCPUs (AMD EPYC).", "Together these used 51 vCPU-minutes."]}}